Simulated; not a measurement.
{"formula": "BaLa2PtO5", "space_group": "P4/mbm", "property": "large polarons", "method": {"name": "r²SCAN, by Fröhlich's model and Feynman's solution of it, from the band masses, the Born charges and the vibrations at Γ", "program": "dft", "known_error": "In our tests on six simple semiconductors and halides, the electrons' coupling lay within 20% of the value that follows from measurements in five (listed by Devreese, arXiv:cond-mat/0004497) and was half of it in CuCl (whose measured phonon we took from memory), and holes, edges of d or f bands and compounds of Pb, Bi or Po weren't tested."}, "notes": ["Spin–orbit coupling is left out. Where the edge is made of the p, d or f levels of Pt, it can change a mass severalfold, and the other values change with the mass.", "Masses are in electron masses, at the polar phonons' energy from each band edge, and α is the Fröhlich coupling. The model leaves out short-range forces, which can trap a carrier whatever its α.", "The remaining notes are on the crystal's structure and ground state.", "In our tests on compounds of Rh, Ir, Pd, Pt or Au with oxygen or a halogen, the gap in r²SCAN was typically 30 to 50% narrower than HSE06's, which may itself be too wide.", "With spin–orbit coupling a gap in r²SCAN is usually too narrow, so it needn't be nearer the real one than the gap without."], "values": {"electron_frohlich_coupling": 2.48, "electron_polaron_binding_meV": 113, "electron_polaron_mass_m_e": 1.2, "hole_frohlich_coupling": 4.59, "hole_polaron_binding_meV": 218, "hole_polaron_mass_m_e": 8.9, "mean_longitudinal_polar_phonon_meV": 44}, "structure": {"cell": {"a": 6.908, "c": 5.945}, "sites": [["Ba", "2a", 0, 0, 0], ["La", "4h", 0.1753, 0.6753, 0.5], ["Pt", "2d", 0, 0.5, 0], ["O", "2b", 0, 0, 0.5], ["O", "8k", 0.3586, 0.8586, 0.2464]], "relaxed_in": "r²SCAN", "starting_structure": "a measured one from the Crystallography Open Database"}, "ground_state": {"method": "r²SCAN", "program": "dft", "energy_above_hull_meV_per_atom": 0, "magnetic_order": "none"}, "notes_on_the_results": {"notes": ["ε∞ is 5.27 and ε₀ is 29.6, and 1/ε∞ − 1/ε₀, as a mean over directions, is 0.156. The longitudinal polar modes that screen most lie between 17 and 83 meV. One mean stands for them only roughly.", "Electrons, at M: the conductivity mass is 0.74, and α uses ⟨√m⟩² = 0.76, over 2 bands. Summed over the polar modes, α is 2.48, and with a mean phonon of 44 meV the length √(ħ/2mω) is 10.6 Å. The polaron is bound by 113 meV, and its mass is 1.2. The bands' mixing, which is left out, would make the polaron heavier.", "Holes, at Z: the conductivity mass is 2.4, and α uses ⟨√m⟩² = 2.6. Summed over the polar modes, α is 4.59, and with a mean phonon of 44 meV the length √(ħ/2mω) is 5.8 Å. The polaron is bound by 218 meV, and its mass is 8.9. By direction and band, the masses run from about 1.5 to 4.6 or more, so one mass stands for them only roughly. So heavy a carrier, with so short a length, may really be a small polaron, which this model doesn't describe."]}, "run_times": {"this_property": ["r²SCAN DFPT Γ-point phonons, permittivity and Born charges with their ground state (18 atoms, 36 k-points, 36-point k-mesh for the density and further k-points of its own for the field's response): 43 s on 16 vCPUs (AMD EPYC).", "r²SCAN single point with band energies, 2 runs (18 atoms, 36 k-points, bands at 49 k-points): 9 s each on 16 vCPUs (AMD EPYC).", "Together these used 16 vCPU-minutes."]}}